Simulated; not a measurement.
{"formula": "Ba10N5AtBr4", "space_group": "R-3m", "property": "electric field gradients and quadrupole couplings", "method": {"name": "r²SCAN+rVV10", "program": "dft", "known_error": "In our tests on 74 crystals, 83 quadrupole couplings of various elements lay typically 10% from the measured ones, and within 25% four times in five, though small ones can be far off."}, "notes": ["The gradients are for atoms at rest. Vzz is the tensor's principal value of largest size. A coupling is the size of eQVzz/h, for the isotope's tabulated quadrupole moment Q (Stone, IAEA, INDC(NDS)-0833, 2021). A site's number counts its element's sites in the structure's order.", "Spin–orbit coupling is left out, which can move the gradients at and beside At. In our tests it moved some heavy elements' by next to nothing, and Bi's in Bi₂Se₃ by over half.", "We haven't compared a gradient at At with measurement, so the known error doesn't cover it.", "The remaining notes are on the crystal's structure and ground state.", "Nearly all the compounds of At from which the hull is built are copies of like elements' compounds, so a missing competing phase is likelier than usual.", "Spin–orbit coupling, left out unless a result names it, is strong in At. In our r²SCAN tests it raised four astatides' formation energies by 0.2 eV per At atom, lowered KAtF₄'s by as much, and narrowed the astatides' gaps by up to 0.9 eV.", "The gap in r²SCAN+rVV10 is typically 20 to 30% too narrow, by our tests."], "values": {"sites": {"Ba1": {"Vzz_1e21_V_per_m2": 0.38, "asymmetry": 0.0, "isotope": "137Ba", "quadrupole_coupling_size_MHz": 2.16, "highest_NQR_line_MHz": 1.08}, "Ba2": {"Vzz_1e21_V_per_m2": -0.132, "asymmetry": 0.0, "isotope": "137Ba", "quadrupole_coupling_size_MHz": 0.755, "highest_NQR_line_MHz": 0.378}, "Ba3": {"Vzz_1e21_V_per_m2": 0.38, "asymmetry": 0.0, "isotope": "137Ba", "quadrupole_coupling_size_MHz": 2.16, "highest_NQR_line_MHz": 1.08}, "Ba4": {"Vzz_1e21_V_per_m2": 0.38, "asymmetry": 0.0, "isotope": "137Ba", "quadrupole_coupling_size_MHz": 2.17, "highest_NQR_line_MHz": 1.08}, "Ba5": {"Vzz_1e21_V_per_m2": 0.46, "asymmetry": 0.0, "isotope": "137Ba", "quadrupole_coupling_size_MHz": 2.64, "highest_NQR_line_MHz": 1.32}, "N1": {"Vzz_1e21_V_per_m2": 0.88, "asymmetry": 0.0, "isotope": "14N", "quadrupole_coupling_size_MHz": 0.437, "highest_NQR_line_MHz": 0.328}, "N2": {"Vzz_1e21_V_per_m2": 0.85, "asymmetry": 0.0, "isotope": "14N", "quadrupole_coupling_size_MHz": 0.422, "highest_NQR_line_MHz": 0.316}, "N3": {"Vzz_1e21_V_per_m2": 0.88, "asymmetry": 0.0, "isotope": "14N", "quadrupole_coupling_size_MHz": 0.437, "highest_NQR_line_MHz": 0.328}, "At": {"Vzz_1e21_V_per_m2": 39.0, "asymmetry": 0.0}, "Br1": {"Vzz_1e21_V_per_m2": 4.57, "asymmetry": 0.0, "Vzz_axis": "along c", "isotope": "79Br", "quadrupole_coupling_size_MHz": 34.1, "highest_NQR_line_MHz": 17.0}, "Br2": {"Vzz_1e21_V_per_m2": 4.57, "asymmetry": 0.0, "Vzz_axis": "along c", "isotope": "79Br", "quadrupole_coupling_size_MHz": 34.1, "highest_NQR_line_MHz": 17.1}}}, "structure": {"cell": {"a": 4.131, "c": 119.712}, "sites": [["Ba", "6c", 0, 0, 0.0533], ["Ba", "6c", 0, 0, 0.1432], ["Ba", "6c", 0, 0, 0.2557], ["Ba", "6c", 0, 0, 0.3455], ["Ba", "6c", 0, 0, 0.4522], ["N", "3a", 0, 0, 0], ["N", "6c", 0, 0, 0.2024], ["N", "6c", 0, 0, 0.3988], ["At", "3b", 0, 0, 0.5], ["Br", "6c", 0, 0, 0.0983], ["Br", "6c", 0, 0, 0.3006]], "relaxed_in": "r²SCAN+rVV10", "starting_structure": "a guess, made by putting other elements into another crystal's structure, with its cell estimated from like compounds, by learned potentials and a fit to DFT's volumes"}, "ground_state": {"method": "r²SCAN+rVV10", "program": "dft", "energy_above_hull_meV_per_atom": 7, "magnetic_order": "none"}, "notes_on_the_results": {"notes": ["By Löwdin's projections, Br1's p orbital along the axis of Vzz holds 1.77 electrons, and the two across it 1.82 each on average; Br2's p orbital along the axis of Vzz holds 1.77 electrons, and the two across it 1.82 each on average. These counts move charge from anions to cations, so they compare only between sites with like neighbours, and to about 0.03 electron. In our tests an imbalance of under 0.2 electron followed the gradient poorly."]}, "run_times": {"this_property": ["r²SCAN+rVV10 single point with electric field gradients (20 atoms, 100 k-points): 33 s on 16 vCPUs (Intel Xeon).", "r²SCAN+rVV10 single point (20 atoms, 100 k-points): 40 s on 16 vCPUs (Intel Xeon).", "Together these used 19 vCPU-minutes."]}}